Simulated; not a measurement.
{"formula": "FeIrGa", "space_group": "P-62m", "property": "orbital make-up of the electronic states", "method": {"name": "r²SCAN, with Löwdin's projections of the states", "program": "our DFT code", "known_error": "In our tests on 61 crystals, our DFT code and VASP agreed within 0.05 eV on a centre and 1 point on a share nine times in ten, but another choice of orbitals often changes a share by 10 to 60% of itself, and typically moves a centre by 0.1 eV, or by 0.3 for an early metal's d and 0.7 for a metal's p."}, "notes": ["Our DFT code projects the states on free atoms' orbitals, made orthogonal by Löwdin's method, and our own script averages over energy, so counts and shares are approximate.", "A shell's centre is the mean energy of the middle 80% of its filled states, over all its element's atoms, and its marks are the means around their 10% and 90% points. Its count includes its share of the bonds, so a formally empty shell has one too.", "Energies are from the Fermi level, and states are counted down to −12 eV, or −17 for Ga 4s and Ga 4p. A shell may have gaps between its marks, so its centre is a mean and needn't be a level. Weight in a distant band can pull a mark far out, and the centre too.", "Densities of states are of both spins, and are converged to about 5%, except beside narrow peaks and in dips. Those at the Fermi level are averaged over about 0.1 eV, so beside a steep edge they take in its tail.", "The rest of the states lies in shells that aren't named, such as most elements' outer s, or in no orbital, as between the atoms. Most metals' empty p shells aren't projected on, so their neighbours' counts and shares take in part of that weight.", "These states are calculated without spin–orbit coupling, which would split Ir 5d.", "The remaining notes are on the crystal's structure and ground state.", "r²SCAN puts the magnetic metals Cr, Fe and Co too low in energy beside many of their compounds, so one that has been made can seem unstable, most of all where that element is among its competing phases.", "r²SCAN can give a metal moments that are too large, or that the real one lacks, and can choose the wrong order."], "structure": {"cell": {"a": 7.158, "c": 2.84}, "sites": [["Fe", "3f", 0.3751, 0, 0], ["Ir", "1a", 0, 0, 0], ["Ir", "2d", "1/3", "2/3", 0.5], ["Ga", "3g", 0.7049, 0, 0.5]], "relaxed_in": "r²SCAN", "starting_structure": "a calculated one from the Alexandria database"}, "values": {"filled_shells": {"Fe 3d": {"electrons_per_atom": 6.5, "centre_eV": -3.5, "lower_mark_eV": -5.4, "upper_mark_eV": -1.1}, "Ir 5d": {"electrons_per_atom": 8.1, "centre_eV": -3.24, "lower_mark_eV": -5.6, "upper_mark_eV": -1.2}, "Ga 4s": {"electrons_per_atom": 1.2, "centre_eV": -7.56, "lower_mark_eV": -10.2, "upper_mark_eV": -2.5}, "Ga 4p": {"electrons_per_atom": 2.5, "centre_eV": -4.35, "lower_mark_eV": -8.1, "upper_mark_eV": -1.0}}, "states_at_the_fermi_level_per_eV_per_atom": 0.36, "mean_states_per_eV_per_atom_in_ranges_from_the_fermi_level": {"−1.5 to 0 eV": 0.64, "−0.3 to 0 eV": 0.4, "0 to 0.3 eV": 0.43, "0 to 1.5 eV": 0.76}, "shares_at_the_fermi_level_percent": {"Fe 3d": 49, "Ir 5d": 26, "Ga 4p": 14, "Ga 4s": 3, "the rest": 8}, "states_at_the_fermi_level_per_eV_per_atom_of_its_element": {"Fe 3d": 0.53, "Ir 5d": 0.29, "Ga 4s": 0.035, "Ga 4p": 0.15}}, "ground_state": {"method": "r²SCAN", "program": "our DFT code", "energy_above_hull_meV_per_atom": 83, "magnetic_order": "ferromagnetic"}, "notes_on_the_results": {"notes": ["Within 1.5 eV of the Fermi level the density of states, per eV and atom and averaged over about 0.1 eV, is highest (1.15) at −1.05 eV. Within 1.5 eV of the Fermi level it is lowest (0.36) at the Fermi level."]}, "run_times": {"this_property": ["Our DFT code, r²SCAN single point with density of states (9 atoms, 432 k-points, 2,783-point k-mesh for the density of states, spin-polarised): 49 s on 16 vCPUs (AMD EPYC)."]}}